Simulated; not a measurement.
{"material": "amorphous Y₀.₇Si₀.₃O₁.₄₁N₀.₁₆ on SiGe₃", "family": "amorphous insulators on silicon, germanium and other cubic channels", "design": {"channel": "SiGe3", "host": "Y", "guest": "Si", "share": 0.3, "nitrogen": 0.1}, "what": "one periodic stack of amorphous Y₀.₇Si₀.₃O₁.₄₁N₀.₁₆ and SiGe₃(001), with two interfaces", "formula": "Y35Ge64N9O85Si39", "method": "A stack is periodic, with two abrupt interfaces on SiGe₃(001), and has no native oxide, interlayer, hydrogen or fixed charge. The insulator has just enough extra anions to take the electrons of the faces' cut bonds. The channel is an unstrained, ordered cell of eight atoms, and not a random alloy. The insulator was melted and quenched between the faces by the learned potential PET-MAD, with every mass set to 25 u, under restraints that keep the channel whole, its back bonds free of anions, the anions apart and the film unpolarised. Then r²SCAN relaxed it for up to about eight steps at one k-point, with the channel's inner planes held, and lined up the two sides by the potentials at their atoms. The insulator's edges are medians over 6 cells of the glass alone, which PET-MAD quenched and r²SCAN relaxed. They are from PBE0 with 1/ε∞ of exact exchange, in one snapshot of PET-MAD's zero-point and 300 K vibrations. The channel's edges are HSE06's at r²SCAN's lattice, with the valence edge raised as spin–orbit coupling raises r²SCAN's. The code is our DFT code, but for the channel's lattice and spin–orbit shift and the glass's ε∞, which are VASP's.", "check_against_measurements": {"summary": "This method failed its check, against internal photoemission from one group on 12 channels and photoemission from seven groups on silicon. Between channels, a change in the insulator's conduction edge over the channel's valence edge was 0.68 eV off (root mean square), where 0.5 was allowed and predicting no change gives 0.70. A change of insulator was 0.69 eV off for electrons, against 0.64, and 0.87 for holes, against 0.92. Without silica, both were about twice as far off as predicting no change. Against internal photoemission, the conduction edges of insulators other than silica lay 0.5 eV too low on silicon, on average, and 0.5 eV too high on germanium. Barriers for holes were 0.7 eV too high on average, and Al₂O₃'s and HfO₂'s on silicon 0.9 to 2.3 eV too high. Nine of the alloy channels weren't compared, SiGe among them. The channel's gap, which the barrier for electrons subtracts, is unchecked, as are the density, the permittivity and the bonds.", "properties": {}}, "caveats": ["The potential feels no long-range field, and it sets where the ions near the interface end up, and so the interface's dipole. Melting eight pairs again in r²SCAN moved their mean barriers by up to 0.7 eV, and the standard errors leave that out.", "A stack has a gap if r²SCAN gives it over 0.3 eV at its one k-point. The others are averaged in, and the mean is unsound if they are the majority.", "By our own rule, a cell is partly crystallised if its cations' strongest Bragg peak is over half a perfect crystal's. Glassy ones have 0.15 to 0.4 of it, and some lie between.", "The hybrid's gaps of these glasses can miss those of real films by about 2 eV either way. Silica's is 9.9 eV against a measured 8.9 (Afanas'ev and Stesmans, 2000)."], "this_stack": {"electron_barrier_ev": 2.501, "hole_barrier_ev": 2.388, "r2scan_gap_at_one_k_point_ev": 0.714}, "mean_of_all_stacks": {"electron_barrier_ev": 2.541, "hole_barrier_ev": 2.35, "percent_with_a_gap": 90.0}, "partly_crystallised": false, "strongest_bragg_peak_of_the_cations": 0.177, "mean_atom_of_the_channel_faces": {"bonds_to_insulator_anions": 1.938, "bonds_to_insulator_cations": 0.0, "bonds_along_the_face": 0.0, "share_with_under_four_bonds": 0.062}, "largest_force_left_ev_angstrom": 0.081, "quench_ps": 13.8, "structure_from_learned_potential": {"lattice_angstrom": [[11.229, 0.0, 0.0], [0.0, 11.229, 0.0], [0.0, 0.0, 32.727]], "sites_fractional": [["Ge", 0.0325, 0.9936, 0.4334], ["Ge", 0.2371, 0.2104, 0.4282], ["Ge", 0.0054, 0.5095, 0.4234], ["Ge", 0.3014, 0.7884, 0.4323], ["Ge", 0.5163, 0.0022, 0.4296], ["Ge", 0.7972, 0.2813, 0.4267], ["Ge", 0.5432, 0.5241, 0.4249], ["Ge", 0.7344, 0.7564, 0.4245], ["Ge", 0.3831, 0.1166, 0.3843], ["Ge", 0.3806, 0.6242, 0.3884], ["Ge", 0.8932, 0.1167, 0.3891], ["Ge", 0.8785, 0.6391, 0.3842], ["Si", 0.1392, 0.3742, 0.3874], ["Si", 0.1475, 0.88, 0.3864], ["Si", 0.6459, 0.3796, 0.3842], ["Si", 0.6314, 0.8901, 0.3811], ["Si", 0.2563, 0.0017, 0.3419], ["Si", 0.2541, 0.501, 0.3449], ["Si", 0.7592, 0.0087, 0.3432], ["Si", 0.7575, 0.507, 0.3424], ["Ge", 0.007, 0.2539, 0.3449], ["Ge", 0.0123, 0.7601, 0.3443], ["Ge", 0.5064, 0.2555, 0.3451], ["Ge", 0.5028, 0.7553, 0.3437], ["Ge", 0.1264, 0.1236, 0.3002], ["Ge", 0.3736, 0.3764, 0.3002], ["Ge", 0.1264, 0.6236, 0.3002], ["Ge", 0.3736, 0.8764, 0.3002], ["Ge", 0.6264, 0.1236, 0.3002], ["Ge", 0.8736, 0.3764, 0.3002], ["Ge", 0.6264, 0.6236, 0.3002], ["Ge", 0.8736, 0.8764, 0.3002], ["Ge", 0.0014, 0.9986, 0.2564], ["Ge", 0.2486, 0.2514, 0.2564], ["Ge", 0.0014, 0.4986, 0.2564], ["Ge", 0.2486, 0.7514, 0.2564], ["Ge", 0.5014, 0.9986, 0.2564], ["Ge", 0.7486, 0.2514, 0.2564], ["Ge", 0.5014, 0.4986, 0.2564], ["Ge", 0.7486, 0.7514, 0.2564], ["Ge", 0.3736, 0.1236, 0.2135], ["Ge", 0.3736, 0.6236, 0.2135], ["Ge", 0.8736, 0.1236, 0.2135], ["Ge", 0.8736, 0.6236, 0.2135], ["Si", 0.1264, 0.3764, 0.2135], ["Si", 0.1264, 0.8764, 0.2135], ["Si", 0.6264, 0.3764, 0.2135], ["Si", 0.6264, 0.8764, 0.2135], ["Si", 0.2486, 0.9986, 0.1716], ["Si", 0.2486, 0.4986, 0.1716], ["Si", 0.7486, 0.9986, 0.1716], ["Si", 0.7486, 0.4986, 0.1716], ["Ge", 0.0014, 0.2514, 0.1716], ["Ge", 0.0014, 0.7514, 0.1716], ["Ge", 0.5014, 0.2514, 0.1716], ["Ge", 0.5014, 0.7514, 0.1716], ["Ge", 0.1264, 0.1236, 0.1287], ["Ge", 0.3736, 0.3764, 0.1287], ["Ge", 0.1264, 0.6236, 0.1287], ["Ge", 0.3736, 0.8764, 0.1287], ["Ge", 0.6264, 0.1236, 0.1287], ["Ge", 0.8736, 0.3764, 0.1287], ["Ge", 0.6264, 0.6236, 0.1287], ["Ge", 0.8736, 0.8764, 0.1287], ["Ge", 0.9945, 0.9999, 0.0833], ["Ge", 0.2514, 0.2497, 0.0888], ["Ge", 0.9947, 0.5013, 0.0857], ["Ge", 0.2508, 0.7543, 0.0809], ["Ge", 0.5056, 0.9913, 0.084], ["Ge", 0.7495, 0.2525, 0.0816], ["Ge", 0.4992, 0.5023, 0.0821], ["Ge", 0.7484, 0.7521, 0.0817], ["Ge", 0.3614, 0.1128, 0.0471], ["Ge", 0.389, 0.6375, 0.0349], ["Ge", 0.8741, 0.1246, 0.0368], ["Ge", 0.8649, 0.6123, 0.0388], ["Si", 0.1332, 0.3797, 0.0503], ["Si", 0.1136, 0.8773, 0.0389], ["Si", 0.6215, 0.3763, 0.0378], ["Si", 0.6284, 0.8783, 0.0362], ["Si", 0.2187, 0.0229, 0.0015], ["Si", 0.2401, 0.5089, 0.0077], ["Si", 0.7537, 0.9988, 0.992], ["Si", 0.7252, 0.5096, 0.9915], ["Ge", 0.0344, 0.2478, 0.0037], ["Ge", 0.0134, 0.7173, 0.9962], ["Ge", 0.4908, 0.2299, 0.0061], ["Ge", 0.5407, 0.7406, 0.9824], ["O", 0.7927, 0.0288, 0.51], ["Y", 0.4251, 0.1573, 0.5232], ["Y", 0.7197, 0.2865, 0.618], ["Y", 0.0958, 0.0485, 0.6743], ["N", 0.3363, 0.3817, 0.6393], ["O", 0.4788, 0.5861, 0.8682], ["O", 0.3325, 0.4589, 0.8183], ["O", 0.7369, 0.497, 0.7452], ["Y", 0.0839, 0.7023, 0.7295], ["Y", 0.0651, 0.7399, 0.5176], ["O", 0.0504, 0.5749, 0.4705], ["O", 0.226, 0.9335, 0.646], ["N", 0.5655, 0.0816, 0.4736], ["O", 0.556, 0.3198, 0.7845], ["O", 0.1347, 0.6012, 0.9905], ["Si", 0.5167, 0.7797, 0.5912], ["O", 0.6102, 0.6869, 0.7495], ["O", 0.7777, 0.1074, 0.6052], ["N", 0.5415, 0.8181, 0.9334], ["O", 0.2949, 0.3824, 0.7452], ["O", 0.4135, 0.3571, 0.5403], ["O", 0.9713, 0.6891, 0.9442], ["O", 0.0023, 0.2206, 0.5165], ["O", 0.733, 0.6183, 0.8804], ["Y", 0.9594, 0.132, 0.5801], ["O", 0.2189, 0.802, 0.5592], ["Y", 0.0962, 0.499, 0.9308], ["N", 0.5531, 0.27, 0.6554], ["O", 0.837, 0.8969, 0.9731], ["Si", 0.3468, 0.8705, 0.8162], ["O", 0.3255, 0.2153, 0.8051], ["O", 0.952, 0.4962, 0.8842], ["Si", 0.5986, 0.151, 0.9254], ["O", 0.2312, 0.5569, 0.8801], ["Y", 0.815, 0.7272, 0.7727], ["O", 0.6388, 0.4535, 0.5891], ["Si", 0.2716, 0.3407, 0.7926], ["N", 0.4736, 0.1791, 0.9543], ["O", 0.9836, 0.9747, 0.624], ["O", 0.3729, 0.845, 0.8642], ["O", 0.2622, 0.6472, 0.701], ["O", 0.5479, 0.0979, 0.7385], ["O", 0.0174, 0.0347, 0.8048], ["O", 0.9083, 0.3894, 0.4437], ["O", 0.1015, 0.4565, 0.6219], ["O", 0.7343, 0.9018, 0.7769], ["Y", 0.1738, 0.4068, 0.6849], ["Y", 0.7865, 0.7636, 0.9291], ["O", 0.3844, 0.1619, 0.5999], ["O", 0.8888, 0.5769, 0.8155], ["O", 0.8794, 0.8031, 0.5361], ["Y", 0.0954, 0.5219, 0.8281], ["O", 0.5041, 0.4774, 0.4743], ["O", 0.1367, 0.3292, 0.8916], ["O", 0.6287, 0.2003, 0.5389], ["O", 0.8895, 0.7097, 0.7146], ["Si", 0.833, 0.5353, 0.8586], ["Y", 0.2856, 0.2628, 0.9277], ["Si", 0.1128, 0.1293, 0.5093], ["O", 0.4569, 0.6698, 0.6179], ["O", 0.6607, 0.7768, 0.5907], ["O", 0.7611, 0.4088, 0.856], ["O", 0.2309, 0.177, 0.5334], ["Y", 0.8327, 0.0141, 0.8393], ["Y", 0.7456, 0.0702, 0.7414], ["O", 0.8523, 0.3276, 0.6667], ["Y", 0.8711, 0.2995, 0.9091], ["Y", 0.7849, 0.6376, 0.5658], ["Si", 0.9154, 0.236, 0.6989], ["Si", 0.0802, 0.9219, 0.7823], ["Si", 0.3331, 0.8255, 0.5288], ["O", 0.7408, 0.8299, 0.4721], ["O", 0.4461, 0.9705, 0.8038], ["O", 0.6633, 0.577, 0.6757], ["Si", 0.6247, 0.5645, 0.7233], ["O", 0.7778, 0.5061, 0.5186], ["O", 0.7463, 0.8582, 0.8723], ["O", 0.9978, 0.3364, 0.9606], ["O", 0.4977, 0.494, 0.7191], ["O", 0.7702, 0.4349, 0.9517], ["O", 0.8492, 0.2536, 0.7424], ["Si", 0.9807, 0.4873, 0.5979], ["O", 0.3528, 0.968, 0.5287], ["O", 0.2623, 0.4298, 0.9665], ["O", 0.4216, 0.881, 0.4457], ["N", 0.7214, 0.1421, 0.8083], ["O", 0.6669, 0.268, 0.9092], ["O", 0.1305, 0.3427, 0.8048], ["Si", 0.4058, 0.2473, 0.6412], ["Y", 0.4738, 0.2817, 0.7258], ["Y", 0.3525, 0.5923, 0.7578], ["O", 0.4122, 0.388, 0.8935], ["O", 0.6353, 0.6433, 0.4392], ["O", 0.6718, 0.9581, 0.6876], ["Y", 0.4965, 0.0231, 0.6683], ["O", 0.697, 0.0797, 0.9546], ["O", 0.9903, 0.581, 0.5578], ["Y", 0.3288, 0.7783, 0.6566], ["O", 0.9364, 0.1507, 0.8753], ["O", 0.1609, 0.4269, 0.5303], ["O", 0.9959, 0.8038, 0.788], ["O", 0.2102, 0.9045, 0.8061], ["Y", 0.2261, 0.3269, 0.583], ["O", 0.2642, 0.1065, 0.8893], ["O", 0.8886, 0.0934, 0.6891], ["O", 0.9219, 0.3616, 0.5798], ["O", 0.4562, 0.7622, 0.5446], ["O", 0.43, 0.8706, 0.7006], ["O", 0.1045, 0.9256, 0.7328], ["O", 0.401, 0.7588, 0.7897], ["O", 0.0766, 0.0161, 0.5385], ["N", 0.9777, 0.8896, 0.4707], ["Y", 0.3149, 0.4405, 0.4937], ["Y", 0.6166, 0.4016, 0.5246], ["Y", 0.7432, 0.335, 0.7914], ["O", 0.7468, 0.2495, 0.4776], ["Y", 0.6088, 0.4634, 0.9068], ["O", 0.286, 0.9458, 0.9683], ["Si", 0.3609, 0.5006, 0.8671], ["O", 0.3352, 0.2695, 0.4653], ["O", 0.4612, 0.8979, 0.6133], ["O", 0.2695, 0.7574, 0.4869], ["Y", 0.232, 0.0101, 0.5853], ["Y", 0.5237, 0.1472, 0.8177], ["O", 0.1547, 0.1464, 0.9821], ["N", 0.6418, 0.6157, 0.9669], ["Y", 0.1212, 0.1709, 0.8491], ["O", 0.1263, 0.1687, 0.6122], ["Si", 0.6867, 0.1276, 0.4994], ["Y", 0.8604, 0.5295, 0.6883], ["Y", 0.9641, 0.4179, 0.5127], ["Y", 0.5612, 0.7692, 0.8698], ["Y", 0.5116, 0.4917, 0.6394], ["Si", 0.8481, 0.8939, 0.4977], ["O", 0.1723, 0.6185, 0.7809], ["O", 0.5474, 0.0751, 0.8866], ["O", 0.3539, 0.1678, 0.6808], ["O", 0.06, 0.2457, 0.6973], ["Y", 0.3893, 0.9729, 0.9151], ["N", 0.1375, 0.1053, 0.4573], ["O", 0.8782, 0.5622, 0.6224], ["Y", 0.8017, 0.9487, 0.6389], ["Y", 0.542, 0.8755, 0.7523], ["O", 0.0405, 0.5198, 0.7092]]}, "structure_after_r2scan": {"lattice_angstrom": [[11.229, 0.0, 0.0], [0.0, 11.229, 0.0], [0.0, 0.0, 32.727]], "sites_fractional": [["Ge", 0.0252, 0.9878, 0.4338], ["Ge", 0.2283, 0.2048, 0.4295], ["Ge", 0.9952, 0.4998, 0.4234], ["Ge", 0.2923, 0.7828, 0.4303], ["Ge", 0.5066, 0.9944, 0.4296], ["Ge", 0.7882, 0.2738, 0.4266], ["Ge", 0.5366, 0.519, 0.4256], ["Ge", 0.7248, 0.748, 0.4238], ["Ge", 0.3756, 0.1142, 0.3852], ["Ge", 0.3767, 0.6194, 0.3881], ["Ge", 0.886, 0.1108, 0.3898], ["Ge", 0.8734, 0.6341, 0.3848], ["Si", 0.1337, 0.3705, 0.3882], ["Si", 0.1414, 0.8786, 0.3862], ["Si", 0.6406, 0.377, 0.3847], ["Si", 0.6262, 0.8854, 0.3814], ["Si", 0.2529, 0.999, 0.3415], ["Si", 0.25, 0.4969, 0.3446], ["Si", 0.7545, 0.004, 0.3429], ["Si", 0.7537, 0.5037, 0.3421], ["Ge", 0.0023, 0.2496, 0.3451], ["Ge", 0.0084, 0.7561, 0.3441], ["Ge", 0.5024, 0.2521, 0.345], ["Ge", 0.4993, 0.7523, 0.3433], ["Ge", 0.1264, 0.1236, 0.3002], ["Ge", 0.3736, 0.3764, 0.3002], ["Ge", 0.1264, 0.6236, 0.3002], ["Ge", 0.3736, 0.8764, 0.3002], ["Ge", 0.6264, 0.1236, 0.3002], ["Ge", 0.8736, 0.3764, 0.3002], ["Ge", 0.6264, 0.6236, 0.3002], ["Ge", 0.8736, 0.8764, 0.3002], ["Ge", 0.0014, 0.9986, 0.2564], ["Ge", 0.2486, 0.2514, 0.2564], ["Ge", 0.0014, 0.4986, 0.2564], ["Ge", 0.2486, 0.7514, 0.2564], ["Ge", 0.5014, 0.9986, 0.2564], ["Ge", 0.7486, 0.2514, 0.2564], ["Ge", 0.5014, 0.4986, 0.2564], ["Ge", 0.7486, 0.7514, 0.2564], ["Ge", 0.3736, 0.1236, 0.2135], ["Ge", 0.3736, 0.6236, 0.2135], ["Ge", 0.8736, 0.1236, 0.2135], ["Ge", 0.8736, 0.6236, 0.2135], ["Si", 0.1264, 0.3764, 0.2135], ["Si", 0.1264, 0.8764, 0.2135], ["Si", 0.6264, 0.3764, 0.2135], ["Si", 0.6264, 0.8764, 0.2135], ["Si", 0.2486, 0.9986, 0.1716], ["Si", 0.2486, 0.4986, 0.1716], ["Si", 0.7486, 0.9986, 0.1716], ["Si", 0.7486, 0.4986, 0.1716], ["Ge", 0.0014, 0.2514, 0.1716], ["Ge", 0.0014, 0.7514, 0.1716], ["Ge", 0.5014, 0.2514, 0.1716], ["Ge", 0.5014, 0.7514, 0.1716], ["Ge", 0.1264, 0.1236, 0.1287], ["Ge", 0.3736, 0.3764, 0.1287], ["Ge", 0.1264, 0.6236, 0.1287], ["Ge", 0.3736, 0.8764, 0.1287], ["Ge", 0.6264, 0.1236, 0.1287], ["Ge", 0.8736, 0.3764, 0.1287], ["Ge", 0.6264, 0.6236, 0.1287], ["Ge", 0.8736, 0.8764, 0.1287], ["Ge", 0.9931, 0.0, 0.0836], ["Ge", 0.2489, 0.2517, 0.0896], ["Ge", 0.9931, 0.5028, 0.0864], ["Ge", 0.2496, 0.7541, 0.0812], ["Ge", 0.5031, 0.9939, 0.0845], ["Ge", 0.7492, 0.2518, 0.0827], ["Ge", 0.4972, 0.5036, 0.0828], ["Ge", 0.7459, 0.7541, 0.0821], ["Ge", 0.3563, 0.1139, 0.0479], ["Ge", 0.3853, 0.6364, 0.0349], ["Ge", 0.8712, 0.1253, 0.0371], ["Ge", 0.8611, 0.6124, 0.0394], ["Si", 0.1294, 0.3801, 0.0509], ["Si", 0.112, 0.8769, 0.0395], ["Si", 0.623, 0.3788, 0.0397], ["Si", 0.6231, 0.8794, 0.0367], ["Si", 0.2159, 0.0237, 0.0024], ["Si", 0.234, 0.5096, 0.0085], ["Si", 0.7482, 0.9993, 0.9936], ["Si", 0.722, 0.5101, 0.9926], ["Ge", 0.0302, 0.2494, 0.0047], ["Ge", 0.0085, 0.718, 0.9975], ["Ge", 0.4866, 0.2342, 0.0082], ["Ge", 0.5362, 0.741, 0.9835], ["O", 0.7831, 0.0209, 0.5101], ["Y", 0.4151, 0.1473, 0.5236], ["Y", 0.7114, 0.2827, 0.6196], ["Y", 0.0999, 0.0519, 0.6757], ["N", 0.3265, 0.3742, 0.6401], ["O", 0.4727, 0.5836, 0.8678], ["O", 0.3204, 0.4552, 0.8194], ["O", 0.7254, 0.4981, 0.746], ["Y", 0.0717, 0.6972, 0.7301], ["Y", 0.0504, 0.7279, 0.5159], ["O", 0.0351, 0.5661, 0.4708], ["O", 0.2298, 0.9353, 0.6471], ["N", 0.5535, 0.0717, 0.4746], ["O", 0.5468, 0.3198, 0.7855], ["O", 0.1295, 0.6031, 0.9916], ["Si", 0.4937, 0.7595, 0.5874], ["O", 0.6015, 0.6887, 0.7494], ["O", 0.7739, 0.1039, 0.6091], ["N", 0.5352, 0.8138, 0.9337], ["O", 0.2853, 0.3766, 0.7463], ["O", 0.404, 0.3478, 0.5413], ["O", 0.9645, 0.6916, 0.9459], ["O", 0.993, 0.2159, 0.5178], ["O", 0.7242, 0.619, 0.8816], ["Y", 0.9516, 0.1294, 0.5818], ["O", 0.2002, 0.7951, 0.5577], ["Y", 0.0897, 0.5008, 0.9315], ["N", 0.5444, 0.2682, 0.657], ["O", 0.8306, 0.8987, 0.9736], ["Si", 0.3376, 0.8641, 0.8167], ["O", 0.315, 0.2116, 0.8073], ["O", 0.9443, 0.4992, 0.8855], ["Si", 0.5894, 0.1526, 0.9274], ["O", 0.2252, 0.5565, 0.8814], ["Y", 0.8039, 0.7272, 0.7729], ["O", 0.6293, 0.4448, 0.589], ["Si", 0.2613, 0.3361, 0.7936], ["N", 0.4667, 0.1863, 0.9568], ["O", 0.984, 0.9739, 0.6276], ["O", 0.36, 0.8359, 0.865], ["O", 0.2475, 0.6366, 0.7008], ["O", 0.5356, 0.0976, 0.7456], ["O", 0.0087, 0.031, 0.806], ["O", 0.9007, 0.3787, 0.4441], ["O", 0.0904, 0.4506, 0.6222], ["O", 0.7257, 0.9025, 0.7775], ["Y", 0.1652, 0.4091, 0.6854], ["Y", 0.7774, 0.7646, 0.93], ["O", 0.3804, 0.1497, 0.6023], ["O", 0.8786, 0.5767, 0.8163], ["O", 0.8661, 0.7928, 0.5344], ["Y", 0.0881, 0.5171, 0.8294], ["O", 0.4959, 0.4673, 0.4744], ["O", 0.1287, 0.33, 0.8918], ["O", 0.6202, 0.1893, 0.5394], ["O", 0.8782, 0.7091, 0.7146], ["Si", 0.8249, 0.5365, 0.8597], ["Y", 0.2766, 0.2628, 0.928], ["Si", 0.102, 0.1237, 0.5102], ["O", 0.431, 0.6546, 0.6159], ["O", 0.6351, 0.7476, 0.5854], ["O", 0.7531, 0.4094, 0.8582], ["O", 0.2208, 0.1684, 0.5349], ["Y", 0.8246, 0.014, 0.8405], ["Y", 0.7325, 0.0745, 0.7446], ["O", 0.8425, 0.3232, 0.6686], ["Y", 0.8643, 0.2991, 0.9097], ["Y", 0.7723, 0.6267, 0.5651], ["Si", 0.9083, 0.2351, 0.7014], ["Si", 0.072, 0.9197, 0.7826], ["Si", 0.313, 0.8171, 0.5266], ["O", 0.7314, 0.829, 0.4698], ["O", 0.4422, 0.9612, 0.8069], ["O", 0.6507, 0.5746, 0.6758], ["Si", 0.6129, 0.5646, 0.7237], ["O", 0.7681, 0.493, 0.5185], ["O", 0.7373, 0.8586, 0.8733], ["O", 0.9938, 0.3351, 0.9611], ["O", 0.4867, 0.4924, 0.7205], ["O", 0.7656, 0.4349, 0.9529], ["O", 0.841, 0.256, 0.7445], ["Si", 0.9687, 0.4795, 0.5985], ["O", 0.3378, 0.9586, 0.5281], ["O", 0.255, 0.43, 0.9674], ["O", 0.4123, 0.8728, 0.4456], ["N", 0.7143, 0.1445, 0.8106], ["O", 0.6607, 0.2675, 0.9111], ["O", 0.12, 0.3381, 0.8055], ["Si", 0.3979, 0.2416, 0.6424], ["Y", 0.4642, 0.2764, 0.7265], ["Y", 0.3409, 0.5874, 0.7579], ["O", 0.4046, 0.3878, 0.8947], ["O", 0.6279, 0.6368, 0.4416], ["O", 0.651, 0.9626, 0.6895], ["Y", 0.4751, 0.0086, 0.6623], ["O", 0.6858, 0.0813, 0.9577], ["O", 0.9786, 0.5708, 0.5581], ["Y", 0.3139, 0.7672, 0.656], ["O", 0.93, 0.1491, 0.877], ["O", 0.1523, 0.4196, 0.5299], ["O", 0.9882, 0.8011, 0.7877], ["O", 0.2022, 0.9047, 0.8068], ["Y", 0.2169, 0.3214, 0.5834], ["O", 0.2539, 0.1052, 0.8908], ["O", 0.8812, 0.0912, 0.6931], ["O", 0.9118, 0.3522, 0.5813], ["O", 0.4313, 0.7446, 0.5415], ["O", 0.4203, 0.8592, 0.6987], ["O", 0.0973, 0.926, 0.7333], ["O", 0.387, 0.7544, 0.7888], ["O", 0.0628, 0.012, 0.5397], ["N", 0.9696, 0.8833, 0.4708], ["Y", 0.3076, 0.4316, 0.4943], ["Y", 0.6076, 0.3897, 0.5246], ["Y", 0.7328, 0.3374, 0.7931], ["O", 0.7352, 0.2406, 0.4773], ["Y", 0.6023, 0.4616, 0.9079], ["O", 0.2825, 0.9487, 0.9685], ["Si", 0.3537, 0.4991, 0.8676], ["O", 0.3271, 0.2585, 0.4673], ["O", 0.4458, 0.8804, 0.61], ["O", 0.2506, 0.7534, 0.4844], ["Y", 0.2184, 0.0012, 0.5847], ["Y", 0.515, 0.1441, 0.817], ["O", 0.1491, 0.1463, 0.9839], ["N", 0.6378, 0.6161, 0.9692], ["Y", 0.1131, 0.168, 0.8496], ["O", 0.1203, 0.1648, 0.6132], ["Si", 0.6762, 0.1182, 0.4993], ["Y", 0.8477, 0.5263, 0.6889], ["Y", 0.9541, 0.41, 0.513], ["Y", 0.5531, 0.7683, 0.8696], ["Y", 0.5023, 0.4848, 0.639], ["Si", 0.8384, 0.8871, 0.4968], ["O", 0.1604, 0.6113, 0.7811], ["O", 0.5367, 0.0756, 0.8893], ["O", 0.347, 0.1597, 0.6819], ["O", 0.0525, 0.2455, 0.6989], ["Y", 0.3793, 0.9692, 0.9139], ["N", 0.1284, 0.1001, 0.4585], ["O", 0.8657, 0.5534, 0.6229], ["Y", 0.8044, 0.958, 0.6479], ["Y", 0.5317, 0.8775, 0.7507], ["O", 0.0269, 0.5168, 0.7099]]}, "definitions": "The barrier for holes is the channel's valence edge less the insulator's, and that for electrons is the insulator's conduction edge less the channel's. By our own rule, the glass's valence edge passes over one filled level for every 20 anions, which in oxides usually puts it 0.2 to 0.7 eV under the highest, and with nitrogen can put it further. Its conduction edge passes over up to as many empty levels that are spread over fewer than ten atoms.", "run_times": ["r²SCAN and HSE06 on the channel's crystal in our DFT code (8 atoms): 227 s on 16 vCPUs (AMD EPYC).", "melt, quench and vibrations of the glass with PET-MAD, 6 runs (103 atoms): 1,673 to 2,345 s each on 4 vCPUs (AMD EPYC).", "r²SCAN relaxation of the glass in our DFT code, 6 runs (103 atoms): 147 to 451 s each on 16 vCPUs (AMD EPYC, Intel Xeon).", "levels of the glass in our DFT code, once with HSE06 and twice with dielectric-dependent PBE0, 6 runs (103 atoms): 207 to 325 s each on 16 vCPUs (AMD EPYC, Intel Xeon).", "melt and quench of the insulator on the channel with PET-MAD, 10 runs (232 atoms): 556 to 2,090 s each on 16 vCPUs (AMD EPYC, Intel Xeon).", "r²SCAN relaxation of the stack in our DFT code, 10 runs (232 atoms): 200 to 731 s each on 16 vCPUs (AMD EPYC, Intel Xeon)."]}